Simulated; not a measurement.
{"formula": "RbPt2Te3", "space_group": "R-3m", "property": "spin–orbit splittings at the band edges", "method": {"name": "r²SCAN with spin–orbit coupling", "program": "dft", "known_error": "In our tests on 11 semiconductors with no atom heavier than tellurium, r²SCAN's split-off energies were typically 5% under the measured ones (in Carrier and Wei, arXiv:cond-mat/0403409), while its gaps are usually too narrow, and its spin splittings have had only one test against measurement (Sakano et al., arXiv:1205.3005)."}, "notes": ["The bands, and so the gap, were made self-consistent with spin–orbit coupling, with no atom moved.", "The crystal has an inversion, which with time reversal keeps every level twofold, so no band's spins are split.", "Coordinates of k are in the reciprocal axes of the conventional cell.", "The remaining notes are on the crystal's structure and ground state.", "Without spin–orbit coupling, a narrow gap in r²SCAN+rVV10 of a compound of Sb, Te, Hg or Tl can be too wide as well as too narrow.", "With spin–orbit coupling a gap in r²SCAN+rVV10 is usually too narrow, so it needn't be nearer the real one than the gap without."], "values": {"r²SCAN_gap_without_the_coupling_eV": 0.68, "r²SCAN_gap_with_the_coupling_eV": 0.5, "valence_top_at": "zone-boundary point k = (0, 0.5, 1)", "conduction_bottom_at": "zone-boundary point k = (0, 0.5, 1)", "valence_spin_splitting_meV": 0, "valence_spin_splitting_coefficient_α_eV_Å": 0, "conduction_spin_splitting_meV": 0, "conduction_spin_splitting_coefficient_α_eV_Å": 0}, "structure": {"cell": {"a": 7.946, "c": 20.178}, "sites": [["Rb", "6c", 0, 0, 0.2084], ["Pt", "3a", 0, 0, 0], ["Pt", "9e", 0.5, 0, 0], ["Te", "18h", 0.1621, 0.8379, 0.6013]], "relaxed_in": "r²SCAN+rVV10", "starting_structure": "a calculated one, made by putting other elements into a structure from the Materials Project or the Crystallography Open Database and relaxing it with the learned potential PET-OMat"}, "ground_state": {"method": "r²SCAN+rVV10", "program": "dft", "energy_above_hull_meV_per_atom": 0, "magnetic_order": "none"}, "notes_on_the_results": {"notes": ["Without the coupling, neither edge is a threefold level that lies clear of the other bands, so no split-off energy is given."]}, "run_times": {"this_property": ["r²SCAN single point, 2 runs (12 atoms): 11 s (3×3×3 k-mesh) and 25 s (5×5×5 k-mesh) on 4 vCPUs (Intel Xeon).", "r²SCAN single point with band energies (12 atoms, 4×4×4 k-mesh, bands at 62 k-points): 11 s on 16 vCPUs (AMD EPYC).", "r²SCAN single point with band energies (12 atoms, 4×4×4 k-mesh, bands at 26 k-points): 29 s on 4 vCPUs (Intel Xeon).", "r²SCAN+SOC single point with band energies (12 atoms, 50 k-points, with a search for the band edges over many further k-points): 12 s on 16 vCPUs (AMD EPYC).", "Together these used 10 vCPU-minutes."]}}